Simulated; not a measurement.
{"series": "Guests put into the same voids of amorphous Ta₄N, in which only the guest changes", "guest": "W", "host": "amorphous Ta₄N", "what": "One extra W atom, put in turn into each cell's roomiest void and the roomiest that lies 4.5 Å or more from that, and the lowest way that was found out of the place in which it comes to rest. That can be the site of a host atom, which it has pushed away. These are single hops, often uphill or with neighbours moving too, and not a path across the film.", "method": "Plane-wave PAW DFT in our DFT code, in neutral cells at the host's own lattice, with a Gaussian smearing of 0.1 eV and no vibrational terms. r²SCAN relaxed the atoms to about 0.025 eV/Å, and ran climbing-image elastic bands to 0.06, at the one k-point (¼, ¼, ¼) and without the program's default test that a top has only one unstable direction. Its energies are single points with a search for lower electronic states, on a shifted 2×2×2 mesh, with a smooth cutoff centred on 510 eV, and are extrapolated to no smearing. PBEsol and RPBE have the same structures, scaled to the host's volume in that functional, with no relaxation or search of their own, so a very low barrier can come out negative. They start from r²SCAN's state, or for a foreign guest from V to Ni afresh, with a moment on it.", "search": "The learned potential PET-MAD-S 1.6 let the guest fall, up to six times, to any lower state that it found within 2 Å or behind a barrier under 0.3 eV. It then pulled it in up to 16 directions until it rested in a well 2 Å or more away, and relaxed up to six of those paths. r²SCAN ran up to four of the lowest. From r²SCAN's start, another learned potential then made bands to up to 32 points around the guest, and r²SCAN ran up to three of the lowest. Where r²SCAN met a lower start, both searches proposed again from there, for up to six rounds in all. r²SCAN's lowest band from the last start that moves the guest 1.8 Å or more is given, with any that ends in a well preferred. In 4 of the voids a like guest's result pointed to a much lower path or site, so its path, or its whole structure with this guest in its place, was tried too, with more rounds from any lower start. ", "definitions": "The solution energy is the cell's with the guest, less the host's and that of an atom of the guest's element. Where the host relaxed to a lower state once the guest was taken out, that state is the reference (host_settled_by_eV). The barrier is the path's top over its start, and the top over the element is the sum of those two. Any settling of the glass along the path counts in its top and end. An element's reference is its crystal, relaxed in each functional: body-centred cubic W. A rate is (kT/h) exp(−barrier/kT), with that prefactor assumed, for a guest that is already at the start. It ignores the hop back, and so is no rate of diffusion. Neighbours lie within 0.45 Å of the sum of the two covalent radii. Charges and volumes are Bader's, and are null where the program warned of unstable basins at or beside the guest, and for Be, whose charges proved erratic. Moments are Hirshfeld's, and in a host that is otherwise no magnet a small one on the cell alone may be an artefact. atoms_near lists those within 3.6 Å of the guest, by their x, y and z from it in Å. band is at the one k-point, and gives each image's distance of the guest from its start in Å, and its energy in eV. Of the other bands, an unfinished one was usually stopped as too high, so its top is no saddle, and one to no well ends under 0.05 eV below its top. band's_warnings are the program's own codes. estimated_change_at_a_relaxed_volume_eV comes from the pressures and the bulk modulus, and isn't included in any value.", "lab_check": "This missed its check. It rests on three loose measurements of Cu's activation energy, with a mark of 25% on average. The last probably includes the energy of solution, and our mean top over the element is 58% under it. We found no value that we could use for amorphous Ta–N, Ta–Si–N, Ti–Si–N, W–N or a carbide. In 32 scored cases in metallic glasses the same barrier was on average 53% off, and too low in all. So these single hops' barriers and rates shouldn't be taken for those of long-range diffusion. No solution energy was checked.", "known_errors": "Sites differ, so in nitrides and carbides a case's mean solution energy has a standard error of about 0.24 eV (34% of its typical size), and its mean barrier one of 0.23 eV (18%). In other hosts those are 0.16 eV (26%) and 0.18 eV (16%). A missed path leaves a barrier too high, and a missed site leaves a solution energy too high and usually its barrier too low. A settling of the glass that no run exposed counts as binding, and leaves a solution energy too low. The later rounds of the search lowered the first round's top by over 0.1 eV in 161 of 791 voids. In 5% of hops the motion across the top is chiefly the host's, so the barrier of the guest's own step may differ. In 15 cases, a search twice as hard from another seed moved 90 solution energies by a mean of 0.24 eV (31% of their mean size): 22 down and 14 up by over 0.1 eV, and at worst by 2.0. It moved 88 barriers by a mean of 0.29 eV (22% of their mean size): 22 down and 24 up by over 0.1 eV, and at worst by 2.5. It moved those 15 cases' mean barriers by a mean of 0.16 eV (12% of their mean size). Going from the one k-point to the mesh moved 1309 barriers of voids and vacancies by a mean of 0.05 eV (5% of their mean size), and a 3×3×3 mesh then moved 16 voids' barriers by a mean of 0.02 eV (1% of their mean size). VASP's r²SCAN, on the same structures, differed from 23 barriers by a mean of 0.005 eV (0.5% of their mean size). The test of a top's order left 13 voids' barriers unchanged, 12 of them in metallic glasses. Three more, in trial cells of nitrides, gave no comparison, as the repeat found a lower start. No larger cell was tried.", "the_host": {"cells": "3 periodic cells with no surface, chosen from four or five for a low energy and no strong Bragg peak, though so small a cell can be partly ordered or demixed. Learned potentials quenched them from the melt (NEP89, under 1 GPa, at about 200 K/ps; PET-MAD-S 1.6 at about 300 K/ps), with springs to keep hot anions from pairing. The learned PET-MAD-S 1.6 annealed each briefly and kept whichever of 650 or more local disturbances, swaps of unlike atoms among them, lowered it, and r²SCAN relaxed it to about zero stress. Such a glass can still settle further, and a deposited film can be more porous, less pure or crystalline.", "atoms_in_a_cell": {"N": 20, "Ta": 80}, "in_r²SCAN_without_spin": {"density_g_cm3": 15.5, "one_cell's_rough_bulk_modulus_GPa": 220, "states_at_the_Fermi_level_per_eV_and_atom": 0.56, "mean_Bader_charges_e": {"N": -1.79, "Ta": 0.45}}}, "over_the_voids": {"solution_energy_eV": {"count": 6, "mean": {"r²SCAN": 0.29, "PBEsol": 0.26, "RPBE": 0.33}, "r²SCAN's_range": [-0.41, 1.44], "r²SCAN's_standard_error": 0.28, "methods'_agreement_beyond_0.05_eV": {"on_each_member's_sign": {"agree": 5, "disagree": 0, "too_close_to_tell": 1}, "on_each_pair's_order": {"agree": 14, "disagree": 0, "too_close_to_tell": 1}}}, "barrier_eV": {"count": 6, "mean": {"r²SCAN": 2.54, "PBEsol": 2.49, "RPBE": 2.35}, "r²SCAN's_range": [3.34], "r²SCAN's_standard_error": 0.23, "methods'_agreement_beyond_0.05_eV": {"on_each_member's_sign": {"agree": 6, "disagree": 0}, "on_each_pair's_order": {"agree": 11, "disagree": 2, "too_close_to_tell": 2}}}, "top_over_the_element_eV": {"count": 6, "mean": {"r²SCAN": 2.84, "PBEsol": 2.74, "RPBE": 2.68}, "r²SCAN's_range": [2.24, 3.33], "r²SCAN's_standard_error": 0.19, "methods'_agreement_beyond_0.05_eV": {"on_each_member's_sign": {"agree": 6, "disagree": 0}, "on_each_pair's_order": {"agree": 12, "disagree": 3}}}}, "voids": [{"cell": 1, "solution_energy_eV": {"r²SCAN": -0.01, "PBEsol": -0.09, "RPBE": -0.06}, "barrier_eV": {"r²SCAN": 3.34, "PBEsol": 3.15, "RPBE": 3.12}, "top_over_the_element_eV": {"r²SCAN": 3.33, "PBEsol": 3.05, "RPBE": 3.07}, "end_over_start_eV": {"r²SCAN": 2.73, "PBEsol": 2.62, "RPBE": 2.57}, "log10_of_the_hop's_rate_per_s": {"100 °C": {"r²SCAN": -32.3, "PBEsol": -29.6, "RPBE": -29.3, "spread": 3.0}, "400 °C": {"r²SCAN": -11.9, "PBEsol": -10.4, "RPBE": -10.2, "spread": 1.7}}, "in_r²SCAN": {"start's_distance_from_the_void_Å": 1.0, "at_the_start": {"neighbours": {"N": {"count": 1, "shortest_Å": 2.17, "mean_Å": 2.17}, "Ta": {"count": 12, "shortest_Å": 2.58, "mean_Å": 2.94}}, "charge_e": -0.67, "volume_Å³": 18.8, "moment_μB": 0.0, "atoms_near": "N 1.06 0.12 -1.88; Ta -1.08 -2.09 1.06; Ta 2.65 -0.13 -0.34; Ta -1.06 0.34 -2.44; Ta 1.32 2.19 1.08; Ta -1.38 2.46 0.04; Ta -2.84 0.09 -0.20; Ta 0.72 -1.98 -2.06; Ta 1.31 -0.87 2.61; Ta -1.16 0.63 2.76; Ta 1.20 2.27 -1.86; Ta 1.71 -2.68 0.36; N -2.71 1.41 1.38; N 1.04 1.18 3.02; N -0.71 -1.50 3.07; Ta -2.09 -2.24 -1.67"}, "host_atoms_displaced_over_1_Å_at_the_start": {"N": 1}, "rise_in_the_cell's_pressure_on_insertion_GPa": 2.09, "estimated_change_at_a_relaxed_volume_eV": {"solution_energy": -0.09, "barrier": -0.04}, "at_the_top": {"neighbours": {"N": {"count": 3, "shortest_Å": 2.17, "mean_Å": 2.24}, "Ta": {"count": 11, "shortest_Å": 2.66, "mean_Å": 3.06}}, "charge_e": 0.25, "volume_Å³": 18.0, "moment_μB": 0.0, "atoms_near": "N -1.89 0.73 -0.78; N 2.17 0.41 0.48; N 0.23 -2.19 0.67; Ta -0.58 0.39 2.57; Ta 2.02 1.57 -1.33; Ta 2.29 -1.71 0.50; Ta -0.64 1.81 -2.19; Ta -1.73 2.28 0.51; Ta -0.11 -2.57 -1.39; Ta 1.31 2.48 1.06; Ta -2.11 -0.67 -2.20; Ta -1.89 -2.34 1.05; Ta 2.11 0.54 2.65"}, "moving_most_across_the_top": "Ta, 2.7 Å from the guest", "at_the_end": {"neighbours": {"N": {"count": 3, "shortest_Å": 2.09, "mean_Å": 2.19}, "Ta": {"count": 13, "shortest_Å": 2.77, "mean_Å": 3.19}}, "charge_e": 0.47, "volume_Å³": 18.2, "moment_μB": 0.0}, "jump_Å": 2.75, "neighbours_left_behind": 7, "other_atoms_that_moved_over_1_Å": ["Ta 2.5", "Ta 1.6", "Ta 1.1"], "band": [[0.0, 0.0], [0.1, 0.51], [0.4, 0.73], [0.4, 0.71], [1.1, 1.39], [1.7, 2.14], [2.0, 3.13], [2.2, 3.2], [2.4, 3.4], [2.7, 2.75], [2.8, 2.86]], "band's_warnings": ["neb_end_point"], "other_bands'_tops_eV": ["3.51", "3.51", "3.78 (unfinished)", "4.10 (unfinished)", "4.10 (unfinished)"], "moved_with_spin": false, "rise_in_the_cell's_pressure_from_start_to_top_GPa": 0.37}}, {"cell": 1, "solution_energy_eV": {"r²SCAN": -0.41, "PBEsol": -0.39, "RPBE": -0.28}, "barrier_eV": {"r²SCAN": 2.65, "PBEsol": 2.76, "RPBE": 2.52}, "top_over_the_element_eV": {"r²SCAN": 2.24, "PBEsol": 2.37, "RPBE": 2.24}, "end_over_start_eV": {"r²SCAN": 2.26, "PBEsol": 2.28, "RPBE": 2.1}, "log10_of_the_hop's_rate_per_s": {"100 °C": {"r²SCAN": -22.9, "PBEsol": -24.4, "RPBE": -21.1, "spread": 3.3}, "400 °C": {"r²SCAN": -6.7, "PBEsol": -7.5, "RPBE": -5.7, "spread": 1.8}}, "in_r²SCAN": {"start's_distance_from_the_void_Å": 0.9, "at_the_start": {"neighbours": {"N": {"count": 1, "shortest_Å": 2.45, "mean_Å": 2.45}, "Ta": {"count": 13, "shortest_Å": 2.65, "mean_Å": 3.05}}, "charge_e": -0.63, "volume_Å³": 20.3, "moment_μB": 0.0, "atoms_near": "N -0.26 -2.44 0.11; Ta -1.96 1.79 0.05; Ta 1.29 0.17 2.39; Ta 1.80 0.44 -2.10; Ta 2.01 -1.97 -0.22; Ta -2.31 -1.62 0.30; Ta -1.79 0.17 2.42; Ta 1.62 2.57 -0.14; Ta -0.17 -2.30 -2.01; Ta -0.56 2.03 -2.28; Ta 3.22 0.37 0.45; Ta -0.20 -2.42 2.22; Ta -2.94 -0.01 -1.84; N 1.87 -1.79 -2.34"}, "host_atoms_displaced_over_1_Å_at_the_start": {"N": 2, "Ta": 2}, "rise_in_the_cell's_pressure_on_insertion_GPa": 1.08, "estimated_change_at_a_relaxed_volume_eV": {"solution_energy": -0.02, "barrier": -0.08}, "at_the_top": {"neighbours": {"Ta": {"count": 12, "shortest_Å": 2.48, "mean_Å": 2.96}}, "charge_e": -0.89, "volume_Å³": 19.8, "moment_μB": 0.0, "atoms_near": "Ta -1.57 1.42 1.29; Ta 1.68 0.64 -1.75; Ta -2.39 0.05 -1.07; Ta 1.02 -2.14 1.24; Ta -0.71 -2.39 -1.24; Ta 2.14 0.46 1.88; Ta -2.07 -1.79 1.23; Ta -0.59 2.58 -1.59; Ta -0.28 -0.50 3.23; Ta 1.82 2.79 0.33; Ta 2.80 -1.73 -0.78; Ta -0.87 -0.01 -3.36"}, "moving_most_across_the_top": "the guest", "at_the_end": {"neighbours": {"Ta": {"count": 12, "shortest_Å": 2.55, "mean_Å": 2.97}}, "charge_e": -0.84, "volume_Å³": 20.4, "moment_μB": 0.0}, "jump_Å": 3.44, "neighbours_left_behind": 8, "other_atoms_that_moved_over_1_Å": ["Ta 2.6", "Ta 1.9", "Ta 1.8", "Ta 1.3"], "band": [[0.0, 0.0], [0.7, 0.62], [1.6, 1.93], [2.4, 2.45], [2.7, 2.39], [2.9, 2.34], [3.2, 1.57], [3.4, 1.24], [3.6, 0.56], [3.5, 1.82], [3.4, 2.15]], "band's_warnings": ["neb_end_point"], "other_bands'_tops_eV": ["3.04 (to no well)", "2.56 (unfinished)", "2.97 (unfinished)", "3.01 (unfinished)"], "moved_with_spin": false, "rise_in_the_cell's_pressure_from_start_to_top_GPa": 1.09}}, {"cell": 2, "took_the_site_of_a_host_atom": "N", "solution_energy_eV": {"r²SCAN": 1.44, "PBEsol": 1.26, "RPBE": 1.36}, "end_over_start_eV": {"PBEsol": 0.39, "RPBE": 0.25}, "log10_of_the_hop's_rate_per_s": {"100 °C": {"r²SCAN": -10.3, "PBEsol": -15.8, "RPBE": -8.0, "spread": 7.8}, "400 °C": {"r²SCAN": 0.3, "PBEsol": -2.8, "RPBE": 1.5, "spread": 4.3}}, "in_r²SCAN": {"start's_distance_from_the_void_Å": 1.3, "at_the_start": {"neighbours": {"N": {"count": 2, "shortest_Å": 2.1, "mean_Å": 2.11}, "Ta": {"count": 10, "shortest_Å": 2.53, "mean_Å": 2.88}}, "charge_e": -0.29, "volume_Å³": 18.3, "moment_μB": 0.0}, "host_atoms_displaced_over_1_Å_at_the_start": {"N": 1}, "rise_in_the_cell's_pressure_on_insertion_GPa": 2.44, "estimated_change_at_a_relaxed_volume_eV": {"solution_energy": -0.14, "barrier": -0.23}, "at_the_top": {"neighbours": {"N": {"count": 2, "shortest_Å": 1.9, "mean_Å": 1.91}, "Ta": {"count": 11, "shortest_Å": 2.56, "mean_Å": 3.07}}, "charge_e": 0.25, "volume_Å³": 17.8, "moment_μB": 0.0}, "moving_most_across_the_top": "the guest", "at_the_end": {"neighbours": {"N": {"count": 3, "shortest_Å": 1.99, "mean_Å": 2.06}, "Ta": {"count": 11, "shortest_Å": 2.6, "mean_Å": 3.0}}, "charge_e": 0.43, "volume_Å³": 15.7, "moment_μB": 0.0}, "jump_Å": 2.61, "neighbours_left_behind": 5, "other_atoms_that_moved_over_1_Å": ["Ta 2.6", "Ta 2.1", "N 1.2"], "band": [[0.0, 0.0], [0.1, 0.19], [0.2, 0.96], [0.2, 0.98], [0.4, 1.72], [0.4, 1.01], [0.8, 1.16], [0.6, 1.03], [1.0, 1.78], [1.8, 1.7], [2.6, 0.23]], "other_bands'_tops_eV": ["1.11 (to no well)", "1.11 (to no well)", "2.54 (unfinished)", "3.24 (unfinished)"], "moved_with_spin": false, "rise_in_the_cell's_pressure_from_start_to_top_GPa": 1.57}}, {"cell": 2, "solution_energy_eV": {"r²SCAN": -0.32, "PBEsol": -0.24, "RPBE": -0.29}, "barrier_eV": {"r²SCAN": 2.67, "PBEsol": 2.43, "RPBE": 2.47}, "top_over_the_element_eV": {"r²SCAN": 2.35, "PBEsol": 2.19, "RPBE": 2.18}, "end_over_start_eV": {"r²SCAN": 1.52, "PBEsol": 1.21, "RPBE": 1.45}, "log10_of_the_hop's_rate_per_s": {"100 °C": {"r²SCAN": -23.2, "PBEsol": -19.9, "RPBE": -20.5, "spread": 3.3}, "400 °C": {"r²SCAN": -6.9, "PBEsol": -5.1, "RPBE": -5.4, "spread": 1.8}}, "in_r²SCAN": {"start's_distance_from_the_void_Å": 0.4, "at_the_start": {"neighbours": {"Ta": {"count": 12, "shortest_Å": 2.51, "mean_Å": 2.93}}, "charge_e": -1.22, "volume_Å³": 20.4, "moment_μB": 0.0, "atoms_near": "Ta -2.31 -0.61 0.76; Ta -0.09 -2.27 -1.31; Ta -0.77 2.11 1.42; Ta 2.05 -0.06 -1.70; Ta 1.82 -1.83 1.01; Ta -2.14 1.48 -1.06; Ta 2.29 1.21 1.20; Ta 0.78 2.72 -0.69; Ta 0.60 -0.19 2.95; Ta -0.25 1.02 -3.03; Ta -0.89 -2.80 1.83"}, "host_atoms_displaced_over_1_Å_at_the_start": {}, "rise_in_the_cell's_pressure_on_insertion_GPa": 2.04, "estimated_change_at_a_relaxed_volume_eV": {"solution_energy": -0.1, "barrier": -0.07}, "at_the_top": {"neighbours": {"Ta": {"count": 10, "shortest_Å": 2.58, "mean_Å": 2.87}}, "charge_e": -1.22, "volume_Å³": 21.6, "moment_μB": 0.0}, "moving_most_across_the_top": "the guest", "at_the_end": {"neighbours": {"Ta": {"count": 11, "shortest_Å": 2.66, "mean_Å": 2.9}}, "charge_e": -1.11, "volume_Å³": 21.4, "moment_μB": 0.0}, "jump_Å": 2.72, "neighbours_left_behind": 6, "other_atoms_that_moved_over_1_Å": ["Ta 2.5", "Ta 2.0", "N 1.2"], "band": [[0.0, 0.0], [0.0, 0.3], [0.0, 0.57], [0.2, 0.96], [0.7, 1.85], [1.0, 1.86], [1.1, 1.78], [1.4, 2.0], [2.0, 2.55], [2.5, 2.0], [2.7, 1.51]], "other_bands'_tops_eV": ["3.15", "3.15", "3.68 (unfinished)", "3.96 (unfinished)", "6.29 (unfinished)"], "moved_with_spin": false, "rise_in_the_cell's_pressure_from_start_to_top_GPa": 0.61}}, {"cell": 3, "solution_energy_eV": {"r²SCAN": 0.4, "PBEsol": 0.28, "RPBE": 0.52}, "barrier_eV": {"r²SCAN": 2.77, "PBEsol": 2.59, "RPBE": 2.49}, "top_over_the_element_eV": {"r²SCAN": 3.17, "PBEsol": 2.87, "RPBE": 3.0}, "end_over_start_eV": {"r²SCAN": 2.51, "PBEsol": 2.43, "RPBE": 2.23}, "log10_of_the_hop's_rate_per_s": {"100 °C": {"r²SCAN": -24.6, "PBEsol": -22.1, "RPBE": -20.7, "spread": 3.9}, "400 °C": {"r²SCAN": -7.6, "PBEsol": -6.2, "RPBE": -5.5, "spread": 2.1}}, "in_r²SCAN": {"start's_distance_from_the_void_Å": 0.8, "at_the_start": {"neighbours": {"N": {"count": 2, "shortest_Å": 2.08, "mean_Å": 2.09}, "Ta": {"count": 12, "shortest_Å": 2.68, "mean_Å": 3.02}}, "charge_e": 0.01, "volume_Å³": 17.8, "moment_μB": 0.0, "atoms_near": "N 2.01 -0.52 0.00; N -1.03 1.10 -1.46; Ta -1.36 -2.29 0.27; Ta 2.18 1.61 -0.09; Ta -0.09 1.86 2.08; Ta -2.22 0.09 1.83; Ta -0.90 -0.55 -2.77; Ta 1.57 -2.52 0.25; Ta 0.78 1.62 -2.57; Ta -2.99 0.32 -0.93; Ta -1.27 2.90 -0.39; Ta 2.34 -0.22 2.22; Ta 2.25 -0.72 -2.28; Ta -0.22 -1.80 2.76"}, "host_atoms_displaced_over_1_Å_at_the_start": {"N": 2, "Ta": 4}, "rise_in_the_cell's_pressure_on_insertion_GPa": 1.29, "estimated_change_at_a_relaxed_volume_eV": {"solution_energy": -0.04, "barrier": -0.03}, "at_the_top": {"neighbours": {"N": {"count": 2, "shortest_Å": 2.14, "mean_Å": 2.19}, "Ta": {"count": 12, "shortest_Å": 2.68, "mean_Å": 3.12}}, "charge_e": 0.06, "volume_Å³": 19.1, "moment_μB": 0.0}, "moving_most_across_the_top": "the guest", "at_the_end": {"neighbours": {"N": {"count": 2, "shortest_Å": 2.23, "mean_Å": 2.42}, "Ta": {"count": 11, "shortest_Å": 2.63, "mean_Å": 2.96}}, "charge_e": -0.26, "volume_Å³": 19.0, "moment_μB": 0.0}, "jump_Å": 2.23, "neighbours_left_behind": 6, "other_atoms_that_moved_over_1_Å": ["Ta 1.9", "Ta 1.2"], "band": [[0.0, 0.0], [0.1, 0.31], [0.2, 0.82], [0.3, 1.3], [0.7, 1.92], [1.2, 2.59], [1.8, 2.89], [2.2, 2.66]], "band's_warnings": ["neb_end_point"], "other_bands'_tops_eV": ["2.89", "2.89", "3.58", "4.12 (unfinished)", "6.47 (unfinished)"], "moved_with_spin": false, "rise_in_the_cell's_pressure_from_start_to_top_GPa": 0.43}}, {"cell": 3, "took_the_site_of_a_host_atom": "Ta", "solution_energy_eV": {"r²SCAN": 0.65, "PBEsol": 0.72, "RPBE": 0.72}, "barrier_eV": {"r²SCAN": 2.11, "PBEsol": 1.86, "RPBE": 1.97}, "top_over_the_element_eV": {"r²SCAN": 2.76, "PBEsol": 2.59, "RPBE": 2.69}, "end_over_start_eV": {"r²SCAN": 0.58, "PBEsol": 0.39, "RPBE": 0.55}, "log10_of_the_hop's_rate_per_s": {"100 °C": {"r²SCAN": -15.6, "PBEsol": -12.3, "RPBE": -13.7, "spread": 3.3}, "400 °C": {"r²SCAN": -2.6, "PBEsol": -0.8, "RPBE": -1.6, "spread": 1.8}}, "in_r²SCAN": {"start's_distance_from_the_void_Å": 2.5, "at_the_start": {"neighbours": {"Ta": {"count": 12, "shortest_Å": 2.59, "mean_Å": 3.03}}, "charge_e": -0.93, "volume_Å³": 21.0, "moment_μB": 0.0, "atoms_near": "Ta -0.80 -2.44 -0.35; Ta 0.40 1.46 -2.12; Ta -1.29 0.75 2.18; Ta -2.46 0.73 -1.09; Ta 2.70 0.49 -0.66; Ta 1.03 2.66 0.52; Ta 1.34 -1.44 -2.24; Ta 2.18 -2.09 0.42; Ta 2.21 0.39 2.09; N 0.60 1.76 2.58; N 0.50 -3.08 1.26; Ta -3.08 -1.49 0.98; Ta -1.89 3.04 0.39"}, "host_atoms_displaced_over_1_Å_at_the_start": {"Ta": 3}, "rise_in_the_cell's_pressure_on_insertion_GPa": 2.02, "estimated_change_at_a_relaxed_volume_eV": {"solution_energy": -0.09, "barrier": 0.01}, "at_the_top": {"neighbours": {"N": {"count": 1, "shortest_Å": 2.16, "mean_Å": 2.16}, "Ta": {"count": 12, "shortest_Å": 2.54, "mean_Å": 3.05}}, "charge_e": -0.56, "volume_Å³": 20.8, "moment_μB": 0.0}, "moving_most_across_the_top": "Ta, 2.5 Å from the guest", "at_the_end": {"neighbours": {"N": {"count": 1, "shortest_Å": 2.19, "mean_Å": 2.19}, "Ta": {"count": 13, "shortest_Å": 2.8, "mean_Å": 3.08}}, "charge_e": -0.47, "volume_Å³": 20.4, "moment_μB": 0.0}, "jump_Å": 2.8, "neighbours_left_behind": 5, "other_atoms_that_moved_over_1_Å": ["Ta 2.7", "Ta 1.9", "Ta 1.7"], "band": [[0.0, 0.0], [0.5, 0.27], [0.7, 0.43], [0.9, 1.32], [1.3, 1.71], [1.7, 1.75], [2.3, 2.11], [2.7, 2.17], [2.8, 2.1], [2.8, 1.53], [2.8, 0.62]], "other_bands'_tops_eV": ["2.55", "2.61", "2.55 (unfinished)", "2.67 (unfinished)", "3.05 (unfinished)", "3.96 (unfinished)"], "moved_with_spin": false, "rise_in_the_cell's_pressure_from_start_to_top_GPa": -0.1}}], "run_times": ["a search for paths on the learned potential PET-MAD-S 1.6 (101 atoms): 2,885 s on 16 vCPUs (AMD EPYC).", "r²SCAN relaxations and elastic bands in our DFT code, for a guest in a void, 12 runs (101 atoms): 2,252 to 11,404 s each on 16 vCPUs (AMD EPYC, AMD EPYC 9755, Intel Xeon, Intel Xeon 6975P-C).", "searches for saddles and their ends with a learned potential, and not DFT, 10 runs (101 atoms): 23 to 126 s each on one shared H100.", "searches for lower electronic states, and single points in r²SCAN, PBEsol and RPBE, in our DFT code (101 atoms): 5,900 s on 16 vCPUs (Intel Xeon).", "r²SCAN relaxations and elastic bands in our DFT code, for a guest in a void, 12 runs (101 atoms): 39 to 143 s each on one H100.", "a search for paths on the learned potential PET-MAD-S 1.6, 4 runs (101 atoms): 1,092 to 1,397 s each on 4 vCPUs (AMD EPYC, Intel Xeon).", "searches for lower electronic states, and single points in r²SCAN, PBEsol and RPBE, in our DFT code, 6 runs (100 to 101 atoms): 65 to 163 s each on one H100.", "r²SCAN relaxation of an element's crystal in our DFT code (1 atoms): 9 s on 8 vCPUs (AMD EPYC).", "PBEsol relaxation of an element's crystal in our DFT code (1 atoms): 7 s on 8 vCPUs (AMD EPYC).", "RPBE relaxation of an element's crystal in our DFT code (1 atoms): 8 s on 8 vCPUs (AMD EPYC).", "searches for lower electronic states, and single points in r²SCAN, PBEsol and RPBE, in our DFT code, 2 runs (100 atoms): 51 to 53 s each on one H200."]}